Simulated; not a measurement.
{"formula": "La3FeSiS7", "space_group": "P6_3", "property": "surface energy and band edges", "of": {"face": "(1 0 -1 1)", "terminations": ["half a plane of S, with LaS at 0.39 Å beneath it as cut", "half a plane of S, with LaS at 0.87 Å beneath it as cut"]}, "method": {"name": "r²SCAN on a slab, with HSE06 for the band edges that are marked so", "program": "dft", "known_error": "Magnets with a gap are untested, and on ten faces of other crystals ionisation energies were on average 0.8 eV too low in r²SCAN and 0.4 eV off in HSE06, and up to 1.7 and 1.1 too low."}, "notes": ["Those differ slightly, which adds to the error of any difference between the runs, and can by itself fail a check.", "The slab was started in the crystal's magnetic order, and no other was tried at the face.", "The band edges given are the crystal's own.", "Broken Si–S bonds may be left dangling, and a face that rebonds can have a far lower energy and other band edges.", "The surface stress is rough: in our test on one face of a metal, it went from 0.8 to 1.9 N/m with the mesh and the thickness.", "The moments are sizes, for each element's outermost atoms, however deep those lie. Each is within a sphere whose radius is about 0.4 of its atom's shortest bond, so a change in that bond at the face changes the value by that alone.", "The cut leaves half of one plane on each side, and a face that ends in a whole plane can have very different values.", "The slab's two sides differ, so its energy and stress are their means, and any pair of numbers is in the order of the terminations.", "The slab's atoms weren't shaken in DFT, so any distortion that orders the orbitals at the face may have been missed. In our tests with a U on six faces whose ions have a choice of orbitals, shaking lowered two surface energies, by 12 and 23%.", "The slab is bare and stoichiometric. A learned potential (PET-OMat) chose its cut and starting positions, from which r²SCAN relaxed it, with its middle held. A reconstruction may have been missed.", "The remaining notes are on the crystal's structure and ground state.", "r²SCAN can choose the wrong magnetic order, or give one to a crystal that really has none."], "caution": "Some of these results are doubtful; see the notes after them.", "values": {"mean_surface_energy_J_per_m2": 0.68, "ionisation_energy_eV": [4.47, 3.43], "electron_affinity_eV": [4.07, 3.03], "ionisation_energy_hse06_eV": [4.5, 4.17], "electron_affinity_hse06_eV": [3.53, 3.2], "work_function_eV": [4.32, 3.28], "mean_tensile_surface_stress_averaged_over_directions_N_per_m": 0.2, "outer_atoms_move_out_from_slab_middle_A": [{"S": 0.06}, {"S": -0.05}], "moment_within_spheres_of_topmost_atoms_μB": [{"Fe": 3.08}, {"Fe": 2.83}], "their_moment_within_spheres_in_the_crystal_μB": [{"Fe": 2.86}, {"Fe": 2.86}]}, "structure": {"cell": {"a": 10.297, "c": 5.836}, "sites": [["La", "6c", 0.1264, 0.3563, 0], ["Fe", "2a", 0, 0, 0.2406], ["Si", "2b", "1/3", "2/3", 0.5826], ["S", "2b", "1/3", "2/3", 0.2226], ["S", "6c", 0.0841, 0.2376, 0.4753], ["S", "6c", 0.1144, 0.5883, 0.7199]], "relaxed_in": "r²SCAN", "starting_structure": "a calculated one from the Materials Project", "slab": {"atoms": 120, "thickness_A": 24.4, "surface_cell": {"a": 10.3, "b": 11.84, "gamma": 64.2}}}, "ground_state": {"method": "r²SCAN", "program": "dft", "energy_above_hull_meV_per_atom": 44, "magnetic_order": "antiferromagnetic"}, "notes_on_the_results": {"notes": ["Relaxing moves La atoms by up to 1.1 Å, so the values are of a face that has rearranged, and may no longer end as it was cut.", "The slab has no gap. That may be because its faces have states of their own or charge passes between them, but also because its d or f electrons have filled other orbitals than in the crystal, so all its values are doubtful.", "HSE06 was run on a mesh that is coarse for a slab with no gap, so its band edges are less sure.", "The cut breaks 12.8 La–S (2.85 to 3.24 Å), 2.7 Fe–S (2.55 to 2.65 Å) and 0.9 Si–S (2.10 Å) bonds per nm², besides 0.9 Fe–Fe (2.92 Å) contacts, for the two new faces together.", "Another cut of this face, which the learned potential puts about as low or lower, wasn't calculated to the end or failed a check.", "The remaining notes are on the crystal's structure and ground state.", "Started from a learned potential's guess instead, DFT relaxes the crystal into another form, with space group P1 and 22.71 Å³ per atom, which is 7 meV per atom lower, and which the energy above the hull doesn't count.", "Without a U, the gap in r²SCAN of a compound with moments on an open d shell can be several times too narrow."]}, "run_times": {"this_property": ["The learned potential PET-OMat, first guess at the structure, which DFT may not use (24 atoms): 11 s on 4 vCPUs (AMD EPYC).", "The learned potential PET-OMat, screening and relaxations of candidate slabs, 5 runs: from 79 s (at most 96 atoms, 1 face) to 7.7 min (at most 96 atoms, 12 faces) on 16 vCPUs, summing to 18 min.", "r²SCAN relaxation in a fixed cell, 9 runs (spin-polarised, cell with vacuum): from 1.9 min (48 atoms, 8 k-points, 8 steps) to 17 min (72 atoms, 16 k-points, 5 steps) on 16 vCPUs, summing to 59 min.", "r²SCAN relaxation in a fixed cell (120 atoms, 16 k-points, spin-polarised, cell with vacuum, 7 steps): 23 min on 32 vCPUs (Intel Xeon).", "r²SCAN single point, 20 runs (spin-polarised): from 30 s (48 atoms, 3 k-points, cell with vacuum) to 28 min (120 atoms, 9 k-points, cell with vacuum) on 16 vCPUs, summing to 95 min.", "r²SCAN single point, 3 runs (spin-polarised, cell with vacuum): from 10 min (72 atoms, 40 k-points) to 54 min (120 atoms, 30 k-points) on 32 vCPUs (Intel Xeon), summing to 92 min.", "r²SCAN single point with band energies, 3 runs (spin-polarised): from 31 s (24 atoms, 45 k-points, bands at 1 k-point) to 11 min (72 atoms, 10 k-points, bands at 22 k-points, cell with vacuum) on 16 vCPUs, summing to 16 min.", "r²SCAN single point with band energies (24 atoms, 16 k-points, bands at 1 k-point, spin-polarised): 42 s on 4 vCPUs (Intel Xeon).", "r²SCAN single point with band energies (72 atoms, 40 k-points, bands at 22 k-points, spin-polarised, cell with vacuum): 15 min on 32 vCPUs (Intel Xeon).", "HSE06 single point with band energies (24 atoms, 16 k-points, bands at 1 k-point, spin-polarised): 2.1 min on 16 vCPUs (AMD EPYC).", "PBEsol+U single point, 2 runs (24 atoms, 12 k-points, spin-polarised): 23 to 24 s each on 4 vCPUs (AMD EPYC).", "PBEsol+U search for the lowest filling of the orbitals (24 atoms, 12 k-points, spin-polarised, light settings): 2.6 min on 4 vCPUs (AMD EPYC).", "HSE06 single point with band energies (24 atoms, 16 k-points, bands at 1 k-point, spin-polarised): 3.9 min on 32 vCPUs (AMD EPYC).", "HSE06 single point, 2 runs (48 atoms, spin-polarised, cell with vacuum): 5.0 min (6 k-points) and 13 min (3 k-points) on 16 vCPUs.", "HSE06 single point, 2 runs (spin-polarised, cell with vacuum): 11 min (48 atoms, 8 k-points) and 23 min (72 atoms, 4 k-points) on 32 vCPUs.", "r²SCAN single point, 3 runs (72 atoms, spin-polarised, cell with vacuum): from 17 min (9 k-points) to 35 min (36 k-points) on 16 vCPUs (Intel Xeon), summing to 86 min.", "r²SCAN single point (72 atoms, 9 k-points, spin-polarised, cell with vacuum): 43 min on 32 vCPUs (Intel Xeon).", "r²SCAN single point, with its SCF unconverged (72 atoms, 9 k-points, spin-polarised, cell with vacuum): 10 min on 16 vCPUs (AMD EPYC).", "r²SCAN relaxation in a fixed cell (72 atoms, 21 k-points, spin-polarised, cell with vacuum, 6 steps): 2.4 h on 16 vCPUs (AMD EPYC).", "Together these used 232 vCPU-hours.", "These runs were for 8 cuts of its faces together."]}}